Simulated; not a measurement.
{"formula": "K2PdCl4", "space_group": "P4/mmm", "property": "Seebeck coefficient against doping and temperature", "of": {"carriers": "holes"}, "method": {"name": "Boltzmann equation at a constant relaxation time, on r²SCAN's bands with spin–orbit coupling and without rVV10", "program": "The DFT code and BoltzTraP2 26.3.1", "known_error": "In our only tests with gaps over 1 eV in r²SCAN, on three oxides and TiCoSb, whose gaps reach 2.2 eV, it fell short of all 14 measured coefficients, typically by a third."}, "notes": ["BoltzTraP2 interpolated the bands from 96 k-points that symmetry leaves distinct, and misses further points near the edges by about 1 meV.", "Each mass is that of one parabolic band with as many holes and the same conductivity or Seebeck coefficient.", "While one sign of carrier conducts, the coefficient depends on how the relaxation time changes with energy, and not on its length. The second set of values has scattering in proportion to the density of states, which in doped crystals missed measurements by more, nearly always falling short, and sometimes had the wrong sign.", "Doping only moves the Fermi level in the static crystal's bands, which is crude at 10²¹ per cm³. Phonon drag and polarons are left out, and whether the crystal can be so doped or so heated isn't calculated.", "The remaining notes are on the crystal's structure and ground state.", "In our tests on compounds of Rh, Ir, Pd, Pt or Au with oxygen or a halogen, the gap in r²SCAN+rVV10 was typically 30 to 50% narrower than HSE06's, which may itself be too wide."], "caution": "Some of these results are doubtful; see the notes after them.", "structure": {"cell": {"a": 7.002, "c": 4.008}, "sites": [["K", "2e", 0, 0.5, 0.5], ["Pd", "1a", 0, 0, 0], ["Cl", "4j", 0.2339, 0.2339, 0]], "relaxed_in": "r²SCAN+rVV10", "starting_structure": "a measured one from the Crystallography Open Database"}, "values": {"net_doping_per_cm3": [1e+18, 1e+19, 1e+20, 1e+21], "seebeck_coefficient_microvolt_per_K": {"300 K": [720, 521, 324, 132], "600 K": [778, 579, 381, 183], "900 K": [796, 605, 406, 206]}, "seebeck_coefficient_with_scattering_by_density_of_states_microvolt_per_K": {"300 K": [686, 488, 291, 98], "600 K": [749, 550, 352, 155], "900 K": [743, 583, 384, 185]}, "seebeck_coefficient_by_axis_microvolt_per_K": {"a": {"300 K": [680, 482, 284, 95], "600 K": [746, 548, 350, 155], "900 K": [650, 609, 413, 223]}, "c": {"300 K": [722, 524, 326, 134], "600 K": [779, 581, 382, 184], "900 K": [803, 604, 406, 205]}}, "conductivity_over_relaxation_time_1e18_per_ohm_m_s": {"300 K": [0.0079, 0.079, 0.79, 7.1], "600 K": [0.0057, 0.057, 0.56, 5.1], "900 K": [0.0041, 0.041, 0.41, 3.7]}, "conductivity_over_relaxation_time_by_axis_1e18_per_ohm_m_s": {"a": {"300 K": [0.00072, 0.0071, 0.069, 0.49], "600 K": [0.00038, 0.0038, 0.037, 0.3], "900 K": [0.00027, 0.0025, 0.025, 0.22]}, "c": {"300 K": [0.022, 0.22, 2.2, 20], "600 K": [0.016, 0.16, 1.6, 15], "900 K": [0.012, 0.12, 1.2, 11]}}, "undoped_seebeck_coefficient_microvolt_per_K": {"900 K": -647}, "undoped_seebeck_coefficient_with_scattering_by_density_of_states_microvolt_per_K": {"900 K": -884}, "undoped_seebeck_coefficient_by_axis_microvolt_per_K": {"a": {"900 K": -997}, "c": {"900 K": 888}}, "undoped_conductivity_over_relaxation_time_1e18_per_ohm_m_s": {"900 K": 0.00064}, "undoped_conductivity_over_relaxation_time_by_axis_1e18_per_ohm_m_s": {"a": {"900 K": 0.00078}, "c": {"900 K": 0.00036}}, "undoped_carriers_of_each_sign_per_cm3": {"900 K": 2.7e+16}, "fermi_level_below_the_valence_band_top_eV": {"300 K": [-0.16, -0.1, -0.04, 0.04], "600 K": [-0.37, -0.25, -0.13, 0.0], "900 K": [-0.61, -0.43, -0.25, -0.06]}, "conductivity_mass_in_electron_masses": {"300 K": [3.5, 3.6, 3.6, 4.0], "600 K": [4.9, 4.9, 5.0, 5.5], "900 K": [6.9, 6.9, 6.9, 7.5]}, "seebeck_mass_in_electron_masses": {"300 K": [5.8, 5.8, 5.7, 5.1], "600 K": [4.5, 4.5, 4.5, 4.1], "900 K": [3.7, 3.7, 3.6, 3.4]}, "highest_power_factor_over_relaxation_time_1e10_W_per_m_K2_s": {"300 K": 13, "600 K": 17, "900 K": 16}, "doping_at_that_power_factor_per_cm3": {"300 K": 6e+20, "600 K": 9e+20, "900 K": 1e+21}, "seebeck_coefficient_at_that_power_factor_microvolt_per_K": {"300 K": 175, "600 K": 193, "900 K": 206}, "gap_of_these_bands_eV": 1.62}, "ground_state": {"method": "r²SCAN+rVV10", "program": "dft", "energy_above_hull_meV_per_atom": 0, "magnetic_order": "none"}, "notes_on_the_results": {"notes": ["The bands have a gap of 1.62 eV, against a gap of 1.66 eV without spin–orbit coupling.", "Within 0.3 eV of their top, the valence bands have maxima at A (one valley), at M (one valley, 0.07 eV lower) and at M (one valley, 0.19 eV lower). Valleys with a barrier of under 15 meV between them count as one.", "At 900 K and light doping, the undoped crystal's own electrons and holes shrink the second set's values, which then hang on the gap.", "The undoped values hang on the gap, and the coefficient above all on the assumption that electrons and holes have the same relaxation time. At 900 K they hold only for a perfect crystal, since a real one's defects can outnumber so few carriers. At 900 K the coefficient can be tens of μV/K off, since the sums count no state over 18 kT from the Fermi level. At 300 and 600 K the gap is too wide for the sums to give them.", "The values without an axis are for grains of all orientations side by side. It can conduct under 5% as well in the plane of a and b as it does at best, so the coefficient there is of little use.", "The highest power factor is sought among the dopings of 10¹⁷ to 10²¹ per cm³ that give the coefficient the carriers' own sign, and leave the Fermi level within 0.5 eV of the gap. At 900 K it is still rising at one of those limits."]}, "run_times": {"this_property": ["r²SCAN single point, 2 runs (7 atoms): 5 s (48 k-points) and 7 s (192 k-points) on 4 vCPUs (AMD EPYC).", "r²SCAN single point with band energies, 3 runs (7 atoms, 48 k-points): from 7 s (bands at 17 k-points) to 10 s (bands at 54 k-points) on 4 vCPUs (AMD EPYC), summing to 24 s.", "r²SCAN+SOC single point with band energies, 2 runs (7 atoms, 48 k-points): 5 s (bands at 33 k-points) and 16 s (bands at 92 k-points) on 16 vCPUs (Intel Xeon).", "r²SCAN+SOC single point with band energies (7 atoms, 48 k-points, bands at 7 k-points): 15 s on 4 vCPUs (Intel Xeon).", "BoltzTraP2, band interpolation and Boltzmann transport (7 atoms, 6 bands, 96 irreducible k-points): 3 s on 4 vCPUs (AMD EPYC).", "BoltzTraP2, band interpolation and search for valleys (7 atoms, 6 bands, 96 irreducible k-points): 2 s on 4 vCPUs (AMD EPYC).", "Together these used 9.3 vCPU-minutes."]}}